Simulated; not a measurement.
{"formula": "Be5Te3Se2", "space_group": "I-4m2", "property": "point defect", "of": {"defect": "F on Se's site"}, "method": {"name": "DD-RSH-CAM supercell at one k-point, with the atoms held where r²SCAN left them after a search in PBEsol, and corrected for its size", "program": "VASP 6.6.1, with our DFT code for the band gap and the permittivities, and pydefect 0.10.1 for the correction", "known_error": "Seventeen donors' levels were 0.19 eV from measured ones on average, but the six deeper than 0.1 eV were 0.4 off and the worst 1.7."}, "notes": ["Charges from +1 to −1 were calculated, in a supercell of 90 atoms whose images lie 11.6 Å apart. There, at one mean-value k-point, away from Γ, VASP relaxed eleven defect structures with PBEsol, and then, with r²SCAN, the best at each charge that the defect held. A relaxation stops, often at its first step in the second functional, once it is predicted to gain under 4 meV more in the first or 8 meV in the second, and that gain is counted. One that runs out of steps may have up to 50 meV left. The size correction (after Kumagai and Oba) uses a static permittivity of 8.0 to 8.2 by axis.", "VASP then ran DD-RSH-CAM on four of the defect's structures and on the perfect cell, with the atoms held. Those are the states that were stable in r²SCAN or might become so, and the hybrid hasn't tested any other charge. The valence-band top is the perfect cell's highest level, moved by r²SCAN's step from its k-point to the true top, and the gap of 3.0 eV is DD-RSH-CAM's by our DFT code. These values leave out spin–orbit coupling, which narrows the ground state's gap by 0.27 eV. DD-RSH-CAM's share of exact exchange falls from 100% at short range to 16% at long range, which is the inverse of the crystal's electronic permittivity, and is half way between at 0.4 Å.", "Only the nearest neighbours are listed, so longer bonds may be left out.", "The remaining notes are on the crystal's structure and ground state.", "The gap in r²SCAN is typically 20 to 30% too narrow, by our tests.", "With spin–orbit coupling a gap in r²SCAN is usually too narrow, so it needn't be nearer the real one than the gap without."], "caution": "Some of these results are doubtful; see the notes after them.", "structure": {"cell": {"a": 3.871, "c": 27.197}, "sites": [["Be", "2a", 0, 0, 0], ["Be", "4e", 0, 0, 0.1968], ["Be", "4e", 0, 0, 0.4098], ["Te", "2c", 0, 0.5, 0.25], ["Te", "4f", 0, 0.5, 0.6437], ["Se", "4f", 0, 0.5, 0.0451]], "relaxed_in": "r²SCAN", "starting_structure": "a calculated one, made by putting other elements into a structure from the Materials Project or the Crystallography Open Database and relaxing it with the learned potential PET-OMat"}, "values": {"host_band_gap_eV": 2.96, "stable_charges": [1, -1], "transition_levels": [{"charges": "+1/-1", "above_valence_band_eV": 2.19, "below_conduction_band_eV": 0.76}]}, "ground_state": {"method": "r²SCAN", "program": "our DFT code", "energy_above_hull_meV_per_atom": 34, "magnetic_order": "none"}, "notes_on_the_results": {"notes": ["As the Fermi level rises through the gap, the defect's charge goes from +1 to −1. (+1/−1) lies 2.19 eV above the valence-band top and 0.76 eV below the conduction-band bottom. It takes more than one electron at once (negative U), and there the charge 0 lies 0.10 eV higher.", "Counting from the valence-band top, the study from r²SCAN's energies, in HSE06's gap of 2.7 eV, has (+1/0) at 1.92 eV; (0/−1) at 2.00 eV. That puts (+1/0) 0.74 eV and (0/−1) 0.66 eV below HSE06's conduction-band bottom. That study's energy at a charge of 0 isn't plain r²SCAN's, whose self-interaction tends to spread a carrier. The trapped electron's energy is taken from its orbital, as calculated in the same structure without that carrier. Not all of that study's levels are settled.", "At a charge of +1, it has 2 Be at 1.62 Å, where Se had 4 Be at 2.29 Å (of which 2 Be are now 3.58 to 3.64 Å away), and lies 1.0 Å off the site. At a charge of −1, it has 2 Be at 1.59 Å, where Se had 4 Be at 2.29 Å (of which 2 Be are now 3.14 Å away), and lies 1.2 Å off the site, and one Be atom has moved 1.1 Å off its site.", "With self-interaction taken out, the study in r²SCAN traps an electron 0.74 eV from the conduction-band bottom, at a charge of 0. Methods can differ by half an eV or more on such a carrier, even on one structure."]}, "run_times": {"this_property": ["Our DFT code, r²SCAN DFPT permittivity and Born charges with their ground state (10 atoms, 81 k-points, further k-points of its own for the field's response): 16 s on 16 vCPUs (AMD EPYC).", "Our DFT code, RPA@r²SCAN dielectric matrix at one q-point with its ground state (10 atoms, 9 k-points, 850 empty bands, 150 eV screening cutoff): 33 s on 16 vCPUs (AMD EPYC).", "Our DFT code, DD-RSH-CAM single point (10 atoms, 49 k-points): 44 s on 16 vCPUs (AMD EPYC).", "Our DFT code, DD-RSH-CAM's screened stand-in single point with band energies (10 atoms, 49 k-points, bands at 3 k-points): 72 s on 16 vCPUs (AMD EPYC).", "Our DFT code, r²SCAN single point (10 atoms, 49 k-points): 9 s on 4 vCPUs (AMD EPYC).", "Our DFT code, HSE06 single point with band energies (10 atoms, 49 k-points, bands at 3 k-points): 67 s on 16 vCPUs (AMD EPYC).", "Our DFT code, r²SCAN single point with band energies (10 atoms, 144 k-points, bands at 4 k-points): 11 s on 4 vCPUs (AMD EPYC).", "Our DFT code, r²SCAN DFPT Γ-point phonons, permittivity and Born charges with their ground state (10 atoms, 81 k-points, further k-points of its own for the field's response): 34 s on 16 vCPUs (AMD EPYC).", "pydefect, finite-size charge corrections, 15 runs: 2 to 5 s each on 4 vCPUs (AMD EPYC), summing to 43 s.", "Its runs, timed or not, include those on the perfect crystal, and the semilocal search for the defect's structures."]}}